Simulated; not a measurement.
{"formula": "Rh2PdSi", "space_group": "P4/mmm", "property": "Bader charges", "method": {"name": "r²SCAN, with Bader's analysis of the density", "program": "our DFT code", "known_error": "In our tests on over 100 crystals, our DFT code's and VASP's mean charges of an element differed by 0.01 e in the median, and by about 0.3 e at most, in perchlorates, where our DFT code's match a calculation with all the electrons."}, "notes": ["A Bader charge is not an oxidation state: in a salt it's usually smaller, and in an alloy it also counts how the atoms share the space.", "Our own script averages the atoms' charges, and gives any maximum of the density on a bond between two like atoms of a non-metal or metalloid to those atoms.", "Electrons between the atoms, as in an electride, count as an atom's unless the density has a maximum there."], "values": {"mean_charges_e": {"Rh": -0.57, "Pd": -0.12, "Si": 1.26}, "mean_basin_volumes_Å3": {"Rh": 15.2, "Pd": 15.8, "Si": 8.1}}, "structure": {"cell": {"a": 2.818, "c": 6.829}, "sites": [["Rh", "2g", 0, 0, 0.2942], ["Pd", "1c", 0.5, 0.5, 0], ["Si", "1d", 0.5, 0.5, 0.5]], "relaxed_in": "r²SCAN", "starting_structure": "a calculated one from the Alexandria database"}, "ground_state": {"method": "r²SCAN", "program": "our DFT code", "energy_above_hull_meV_per_atom": 79, "magnetic_order": "none"}, "run_times": {"this_property": ["Our DFT code, r²SCAN single point with Bader charges (4 atoms, 3,888 k-points): 13 s on 4 vCPUs (AMD EPYC)."]}}